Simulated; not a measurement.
{"formula": "ScTi6Ge4", "space_group": "R-3m", "property": "Bader charges", "method": {"name": "r²SCAN, with Bader's analysis of the density", "program": "our DFT code", "known_error": "In our tests on over 100 crystals, our DFT code's and VASP's mean charges of an element differed by 0.01 e in the median, and by about 0.3 e at most, in perchlorates, where our DFT code's match a calculation with all the electrons."}, "notes": ["Sites are numbered by element in the order of the structure's list, and are given only where an element's atoms differ by 0.05 e or more.", "A Bader charge is not an oxidation state: in a salt it's usually smaller, and in an alloy it also counts how the atoms share the space.", "Our own script averages the atoms' charges, and gives any maximum of the density on a bond between two like atoms of a non-metal or metalloid to those atoms.", "Electrons between the atoms, as in an electride, count as an atom's unless the density has a maximum there.", "The remaining notes are on the crystal's structure and ground state.", "r²SCAN can give a metal moments that are too large, or that the real one lacks, and can choose the wrong order."], "caution": "The crystal's structure or ground state is in some doubt; see the notes after the results.", "structure": {"cell": {"a": 5.546, "c": 20.984}, "sites": [["Sc", "3a", 0, 0, 0], ["Ti", "18h", 0.1649, 0.8351, 0.4361], ["Ge", "6c", 0, 0, 0.1267], ["Ge", "6c", 0, 0, 0.3328]], "relaxed_in": "r²SCAN", "starting_structure": "a calculated one from the Open Quantum Materials Database"}, "values": {"mean_charges_e": {"Sc": 1.55, "Ti": 0.93, "Ge": -1.78}, "charges_of_unlike_sites_e": {"Ge1": -1.97, "Ge2": -1.59}, "mean_basin_volumes_Å3": {"Sc": 12.0, "Ti": 12.5, "Ge": 24.9}}, "ground_state": {"method": "r²SCAN", "program": "our DFT code", "energy_above_hull_meV_per_atom": 122, "magnetic_order": "ferromagnetic", "kind_of_order_is_decided_in_this_method": false}, "notes_on_the_results": {"notes": ["The remaining notes are on the crystal's structure and ground state.", "The magnetic order is undecided, since the lowest states are too close to rank with confidence."]}, "run_times": {"this_property": ["Our DFT code, r²SCAN single point with Bader charges (11 atoms, 784 k-points, spin-polarised): 43 s on 16 vCPUs (Intel Xeon)."]}}